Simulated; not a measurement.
{"material": "amorphous Zn₆₀Sn₂₃In₁₇ oxide", "family": "amorphous oxide semiconductors", "design": {"base": "Zn", "second": "In", "second_percent": 17, "third": "Sn", "third_percent": 23, "fourth": null, "fourth_percent": 0}, "nominal_atomic_percent": {"In": 7.34, "O": 56.8, "Sn": 9.94, "Zn": 25.92}, "method": "One cell of this glass, which learned potentials quenched from the melt and DFT then relaxed. One cell's values scatter about the glass's. Springs kept the hot anions from pairing. So fast a quench leaves more disorder than a real glass has, and the composition may really crystallise or unmix. VASP then calculated the cells in r²SCAN+rVV10 at one k-point, without spin. A cell counts as relaxed if no force is over 0.15 eV/Å. A learned potential proposes how the ions follow a strain or a field, and directions in which it slides are pinned. That can leave one cell's modulus a fifth too high. The moduli are Voigt's averages, an upper bound. Neighbours are counted within 1.32 times the cation's usual distance to its three nearest anions, and their means are over the cations. The mean bond length averages each kind of bond's median. The formation energy is from the elements' crystals and molecules, whose runs had their own cutoff and k-meshes, with no correction. The electrons' responses are plain r²SCAN's. ε∞ is from our DFT code, by perturbation theory on a 3×3×3 mesh, with the cells as VASP had relaxed them. The ions' part of κ is VASP's, with Born charges from a finite field at one k-point. The spectrum is VASP's, of independent electrons on a 3×3×3 mesh, with the empty bands raised by HSE06's shift. Tauc's line is fitted where α is 30,000 to 200,000 per cm, and no gap is given where it ends well below the cells' lowest transitions. The index is at 633 nm, from our DFT code's ε∞, with that spectrum's dispersion.", "check_against_measurements": {"summary": "Against measurements on dense films and bulk glasses of oxides and oxynitrides, this method's mean error, and its root-mean-square error in a change, were: density 1% low and 5% (45 cases); Young's modulus 18% low and 21% (29 cases); index 1% high and 3% (34 cases); dielectric constant κ 3% low and 37% (76 cases); Tauc gap 13% low and 23% (31 cases, and 1 with no value). Over amorphous materials of all sorts, they were 1% high and 2% for 50 bond lengths, and 1% high and 13% for 53 coordination numbers. No formation energy or thermal conductivity was compared. Those cases had ε∞ from VASP's finite field at one k-point, so the index and κ with our DFT code's ε∞ haven't been compared with measurements.", "properties": {"density": {"bar": "met", "least_change_taken_as_resolved": "12%"}, "Young's modulus": {"bar": "missed, with an error in a change of 21% (23% among films), against a bar of 11% and 64% for predicting no change", "least_change_taken_as_resolved": "26%"}, "refractive index": {"bar": "missed, with an error in a change of 4.1% among films, against a bar of 3.5% and 19% for predicting no change", "least_change_taken_as_resolved": "7%"}, "dielectric constant κ": {"bar": "missed, with an error in a change of 37% (45% among films), against a bar of 15% and 90% for predicting no change", "least_change_taken_as_resolved": "57%"}, "mean bond length": {"bar": "missed, with an error in a change of 2.7% among films, against a bar of 2% and 22% for predicting no change", "least_change_taken_as_resolved": "4%"}, "mean coordination number": {"bar": "missed, with an error in a change of 13% (15% among films), against a bar of 10% and 69% for predicting no change", "least_change_taken_as_resolved": "17%"}}}, "atoms_in_the_cell": {"In": 8, "O": 58, "Sn": 10, "Zn": 26}, "density_g_per_cm3": 6.257, "youngs_modulus_gpa": 107.679, "mean_coordination": 5.0, "mean_bond_length_angstrom": 2.054, "formation_energy_ev_per_atom": -1.682, "static_dielectric_constant": 14.841, "refractive_index": 2.148, "bulk_modulus_gpa": 118.218, "shear_modulus_gpa": 39.935, "electronic_dielectric_constant": 4.347, "hse06_gap_between_levels_at_gamma_ev": 2.325, "failures": [], "structure_from_the_learned_potential": {"cubic_cell_side_angstrom": 10.802, "positions_angstrom": {"In": [[0.883, 9.542, 7.701], [2.661, 5.334, 1.328], [5.878, 8.466, 8.186], [4.827, 0.656, 4.269], [7.829, 0.114, 2.27], [10.485, 2.046, 1.967], [3.026, 6.557, 8.791], [8.778, 9.736, 10.47]], "O": [[1.4, 7.957, 8.998], [4.198, 4.759, 8.884], [7.676, 2.004, 8.3], [7.827, 9.137, 8.714], [4.223, 2.836, 3.403], [3.422, 3.532, 0.663], [2.882, 1.65, 5.598], [7.169, 7.637, 6.452], [4.811, 6.161, 1.925], [4.05, 0.905, 0.443], [8.112, 6.022, 1.187], [5.153, 10.314, 7.221], [7.634, 4.384, 9.218], [1.888, 2.631, 8.468], [3.692, 4.316, 5.639], [1.233, 1.778, 3.371], [1.645, 9.836, 0.697], [9.941, 8.16, 0.832], [3.587, 7.344, 4.504], [1.838, 4.912, 3.248], [2.21, 10.707, 8.933], [6.866, 7.141, 3.522], [2.381, 9.83, 6.242], [8.459, 9.375, 3.614], [9.842, 6.88, 3.521], [5.886, 0.883, 2.455], [7.349, 9.073, 1.114], [0.6, 5.267, 0.272], [6.001, 1.929, 5.357], [9.323, 3.144, 0.382], [6.877, 4.517, 3.9], [3.027, 6.915, 0.031], [9.223, 5.432, 6.033], [4.722, 9.093, 9.865], [10.195, 10.497, 9.061], [6.403, 3.458, 0.921], [0.807, 6.65, 5.566], [6.258, 6.808, 9.591], [5.429, 9.388, 4.575], [0.473, 9.656, 3.797], [6.591, 4.645, 6.688], [9.891, 4.042, 3.013], [9.638, 6.555, 8.879], [0.953, 2.117, 0.228], [0.867, 3.746, 5.468], [10.246, 3.767, 8.128], [4.599, 2.072, 7.908], [4.201, 7.453, 7.333], [8.883, 1.53, 3.353], [7.258, 0.712, 0.027], [4.611, 8.95, 1.662], [1.991, 5.322, 7.487], [8.845, 2.714, 5.792], [0.14, 0.719, 6.166], [10.02, 8.837, 6.63], [3.151, 10.563, 3.567], [7.775, 0.0, 6.19], [9.791, 0.12, 1.205]], "Sn": [[3.304, 3.636, 7.529], [2.412, 3.209, 4.258], [8.44, 7.754, 2.319], [6.289, 1.141, 7.135], [1.583, 0.214, 4.74], [4.98, 7.815, 3.229], [10.724, 5.24, 4.415], [8.395, 3.882, 7.294], [4.824, 2.41, 1.544], [7.613, 2.633, 10.307]], "Zn": [[0.21, 9.473, 1.933], [0.202, 7.077, 10.295], [8.272, 3.255, 3.995], [3.955, 8.752, 5.868], [2.712, 6.146, 5.682], [2.773, 2.093, 10.209], [8.77, 7.63, 7.538], [0.732, 0.353, 10.303], [2.778, 9.125, 10.055], [3.162, 10.323, 1.717], [9.237, 0.895, 5.173], [7.349, 6.042, 5.262], [5.51, 3.796, 5.065], [8.963, 10.354, 7.586], [7.285, 9.113, 5.168], [5.934, 5.27, 8.415], [0.223, 3.574, 9.92], [9.753, 4.948, 1.298], [0.065, 5.693, 7.412], [3.378, 0.482, 7.521], [5.607, 10.287, 0.329], [4.972, 7.398, 0.246], [0.407, 2.495, 6.94], [8.059, 6.195, 10.016], [6.502, 5.177, 2.101], [10.584, 8.226, 4.851]]}}, "structure_relaxed_by_dft": {"cubic_cell_side_angstrom": 10.79, "positions_angstrom": {"In": [[0.872, 9.542, 7.692], [2.654, 5.333, 1.327], [5.867, 8.453, 8.161], [4.85, 0.648, 4.266], [7.825, 0.11, 2.259], [10.475, 2.05, 1.97], [3.023, 6.549, 8.784], [8.764, 9.716, 10.451]], "O": [[1.394, 7.949, 8.972], [4.191, 4.752, 8.88], [7.684, 1.982, 8.297], [7.807, 9.143, 8.696], [4.209, 2.82, 3.407], [3.421, 3.532, 0.667], [2.854, 1.667, 5.632], [7.139, 7.629, 6.453], [4.81, 6.151, 1.922], [4.05, 0.898, 0.444], [8.102, 6.01, 1.181], [5.138, 10.299, 7.196], [7.624, 4.376, 9.207], [1.881, 2.633, 8.474], [3.686, 4.319, 5.634], [1.22, 1.781, 3.387], [1.645, 9.808, 0.7], [9.927, 8.152, 0.824], [3.581, 7.337, 4.484], [1.825, 4.904, 3.236], [2.199, 10.709, 8.926], [6.871, 7.133, 3.529], [2.373, 9.815, 6.235], [8.466, 9.365, 3.601], [9.846, 6.88, 3.51], [5.9, 0.901, 2.461], [7.337, 9.05, 1.114], [0.606, 5.263, 0.266], [5.989, 1.94, 5.36], [9.314, 3.137, 0.385], [6.857, 4.504, 3.882], [3.024, 6.913, 0.033], [9.205, 5.433, 6.023], [4.715, 9.083, 9.832], [10.181, 10.489, 9.051], [6.393, 3.448, 0.907], [0.813, 6.648, 5.566], [6.25, 6.808, 9.573], [5.437, 9.373, 4.558], [0.481, 9.647, 3.8], [6.583, 4.639, 6.677], [9.877, 4.038, 3.013], [9.625, 6.545, 8.865], [0.961, 2.116, 0.249], [0.857, 3.743, 5.467], [10.234, 3.753, 8.123], [4.607, 2.075, 7.921], [4.181, 7.436, 7.307], [8.873, 1.524, 3.344], [7.253, 0.703, 0.025], [4.615, 8.944, 1.654], [1.985, 5.309, 7.497], [8.833, 2.71, 5.784], [0.132, 0.698, 6.172], [9.995, 8.83, 6.63], [3.156, 10.578, 3.57], [7.76, 0.005, 6.169], [9.786, 0.121, 1.19]], "Sn": [[3.299, 3.626, 7.522], [2.406, 3.214, 4.262], [8.435, 7.733, 2.315], [6.283, 1.14, 7.131], [1.583, 0.221, 4.745], [4.984, 7.802, 3.219], [10.715, 5.24, 4.412], [8.392, 3.883, 7.284], [4.817, 2.406, 1.546], [7.612, 2.626, 10.293]], "Zn": [[0.211, 9.461, 1.939], [0.206, 7.078, 10.282], [8.254, 3.245, 3.99], [3.953, 8.755, 5.85], [2.726, 6.162, 5.708], [2.772, 2.079, 10.203], [8.749, 7.625, 7.532], [0.722, 0.353, 10.31], [2.777, 9.118, 10.039], [3.159, 10.304, 1.721], [9.233, 0.894, 5.159], [7.332, 6.033, 5.255], [5.491, 3.802, 5.051], [8.949, 10.372, 7.575], [7.299, 9.097, 5.158], [5.932, 5.256, 8.415], [0.248, 3.571, 9.903], [9.747, 4.937, 1.292], [0.069, 5.694, 7.41], [3.372, 0.487, 7.514], [5.601, 10.273, 0.313], [4.973, 7.389, 0.241], [0.408, 2.48, 6.94], [8.052, 6.186, 10.002], [6.496, 5.154, 2.078], [10.565, 8.223, 4.855]]}}, "run_times": ["r²SCAN response to a field in our DFT code, 4 runs (97 to 102 atoms): 26 to 35 s each on one H100."]}